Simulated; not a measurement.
{"formula": "Rb3MnH8", "space_group": "P6_3mc", "property": "Bader charges", "method": {"name": "r²SCAN, with Bader's analysis of the density", "program": "our DFT code", "known_error": "In our tests on over 100 crystals, our DFT code's and VASP's mean charges of an element differed by 0.01 e in the median, and by about 0.3 e at most, in perchlorates, where our DFT code's match a calculation with all the electrons."}, "notes": ["Sites are numbered by element in the order of the structure's list, and are given only where an element's atoms differ by 0.05 e or more.", "A Bader charge is not an oxidation state: in a salt it's usually smaller, and in an alloy it also counts how the atoms share the space.", "Our own script averages the atoms' charges, and gives any maximum of the density on a bond between two like atoms of a non-metal or metalloid to those atoms.", "The remaining notes are on the crystal's structure and ground state.", "r²SCAN can choose the wrong magnetic order, or give one to a crystal that really has none."], "caution": "The crystal's structure or ground state is in some doubt; see the notes after the results.", "structure": {"cell": {"a": 8.127, "c": 6.593}, "sites": [["Rb", "6c", 0.1681, 0.8319, 0], ["Mn", "2b", "1/3", "2/3", 0.4916], ["H", "2a", 0, 0, 0.2498], ["H", "2b", "1/3", "2/3", 0.7284], ["H", "6c", 0.2239, 0.7761, 0.5545], ["H", "6c", 0.4185, 0.5815, 0.3308]], "relaxed_in": "r²SCAN", "starting_structure": "a calculated one from the Alexandria database"}, "values": {"mean_charges_e": {"Rb": 0.81, "Mn": 1.06, "H": -0.44}, "charges_of_unlike_sites_e": {"H1": -0.76, "H2": -0.35, "H3": -0.4, "H4": -0.4}, "mean_basin_volumes_Å3": {"Rb": 28.7, "Mn": 10.7, "H": 11.5}}, "ground_state": {"method": "r²SCAN", "program": "our DFT code", "energy_above_hull_meV_per_atom": 35, "magnetic_order": "ferromagnetic"}, "notes_on_the_results": {"notes": ["The remaining notes are on the crystal's structure and ground state.", "Without a U, the gap in r²SCAN of a compound with moments on an open d shell can be several times too narrow."]}, "run_times": {"this_property": ["Our DFT code, r²SCAN single point with Bader charges (24 atoms, 6×6×6 k-mesh, spin-polarised): 47 s on 16 vCPUs (Intel Xeon)."]}}